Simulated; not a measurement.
{"pair": "Sc–Mn", "atomic_numbers": [21, 25], "series": ["Short-range repulsion between Sc and another atom", "Short-range repulsion between Mn and another atom"], "about": "The energy of two neutral atoms as they're pushed together, over that of the separate atoms in the same method. It sets how an ion scatters and slows in plasma etching, sputtering and implantation. Each value is that of the lowest electronic state found with the nuclei at rest. A real collision can be too fast to stay in that state, and can eject electrons, and in a solid the neighbours change the last few eV.", "method": "All-electron calculations in PySCF, spin-unrestricted, with scalar relativity (spin-free X2C), Gaussian nuclei, density fitting and no spin–orbit coupling. The basis is Dyall's uncontracted all-electron triple-zeta one, to which we added even-tempered diffuse functions, and d and f functions in its gaps. It has no counterpoise correction. Of the functionals, r²SCAN is the main one, and only ωB97M-V has a term for dispersion.", "search": "At each distance r²SCAN searched the spins and the numbers of filled σ, π, δ and φ orbitals, in the like double-zeta basis, with real orbitals and the symmetry C2v. It moved one electron at a time, tried the neighbouring distances' configurations and orbitals, and tried opposite spins on the two atoms. The other methods ranked up to twelve of its configurations within 2 eV of its lowest, in that basis. Its own lowest few and each of theirs were then run in the triple-zeta basis, where each method gives its lowest. They all start from r²SCAN's orbitals, so they can miss a state that it puts higher or lacks, as where Hartree–Fock would part the two spins further, or slide into another of the same symmetry. No solution's stability was tested, so one may be a saddle point, and too high. For each free atom, up to eight within 2 eV were run in every method. A d-block atom was also run from every high-spin filling of its s and d orbitals, and of their hybrids. Under about 100 eV, Hartree–Fock then made a like search of its own for the pair, and gives the lower of its two results. MP2 and CCSD(T) weren't run on that search's states.", "correlated_methods": "CCSD(T) is unrestricted MP2 in the triple-zeta basis, plus the difference between CCSD(T) and MP2 in the double-zeta one, without its highest empty orbitals. For the pair it's the lowest over the configurations that are lowest in r²SCAN, ωB97M-V or MP2. A run with an amplitude over 0.6 has broken down, and isn't counted, for the pair or for an atom. CCSD(T) also needs the same Hartree–Fock determinant in both bases. So under 100 eV it isn't given where a jump in the difference between their MP2 correlation energies suggests otherwise, as at about 0.2% of points. MP2 and CCSD(T) correlate the outer 26 of the 46 electrons, and are given only at distances where a gap still lies between those and the rest. In MP2 tests of four heavy pairs that freeze shallow shells, that raised the repulsion by up to 4% at 20 to 110 eV, and by up to 16% at a few eV.", "formulas": "ZBL, Kr–C and Molière aren't calculations of this pair. They're the general screened Coulomb formulas that simulators of sputtering and implantation use, with the last two on Firsov's screening length, as in SDTrimSP's manual (Mutzke et al., report IPP 2019-02).", "numerical_checks": "A sample of 89 pairs was searched again, about twice as widely. Atoms with open d shells are the hardest to search, and there is one such atom in 39 of those pairs, and two in 14. Of the sample's 1845 distances, the second search was over 0.05 eV lower at 5 (at worst by 0.08 eV, for Mg–La at 2.2 Å, or 4% of its energy of 2.11 eV), and the first at 4 (at worst by 0.12 eV, for Br–Zr at 2 Å, or 7.1% of its energy of -1.67 eV). At 24 test geometries of 12 pairs, a much finer grid, exact integrals on the same density, and dropping fewer nearly dependent functions each moved r²SCAN's repulsion by at most 0.004 eV, and at most 0.7%.", "lab_check": "This sort of pair hasn't been checked against measurements, which we have only for pairs of noble gases. Pairs of noble gases missed our check against 26 curves of 14 pairs, which were fitted to the scattering of fast beams between 1954 and 1974, and mostly come from one review (Leonas, Sov. Phys. Usp. 15, 266 (1973)). At the middles of those curves, from 0.4 to 78 eV, r²SCAN's closest approach is off by a mean 5.4% (the mark was 5%, the signed mean is +3.7% and the worst 13%), CCSD(T)'s by 5.4% and the ZBL formula's by 9.7%. In its changes between pairs, of a mean 0.61 Å, r²SCAN is off by 21% (the mark was a third), with the right sign in 219 of the 222 over 0.1 Å.", "doubts": ["Some of these results are doubtful; see the notes after them."], "free_atoms_in_r²SCAN": {"Sc": {"spin": 1, "highest_filled_level_eV": -3.69}, "Mn": {"spin": 5, "highest_filled_level_eV": -4.55}}, "energies_eV": [{"distance_Å": 0.2, "r²SCAN": 9886.3, "LDA": 9866.8, "PBE0": 9883.4, "ωB97M-V": 9888.5, "Hartree–Fock": 9898.4, "ZBL": 9683.2, "Kr–C": 9794.6, "Molière": 9485.1}, {"distance_Å": 0.25, "r²SCAN": 6143.2, "LDA": 6126.7, "PBE0": 6140.8, "ωB97M-V": 6144.8, "Hartree–Fock": 6153.7, "MP2": 6149.6, "CCSD(T)": 6150.5, "ZBL": 6004.9, "Kr–C": 6150.3, "Molière": 6065.6}, {"distance_Å": 0.3, "r²SCAN": 3956.6, "LDA": 3942.6, "PBE0": 3954.7, "ωB97M-V": 3958.2, "Hartree–Fock": 3965.4, "MP2": 3960.5, "CCSD(T)": 3962.0, "ZBL": 3939.0, "Kr–C": 4085.5, "Molière": 4140.1}, {"distance_Å": 0.35, "r²SCAN": 2645.7, "LDA": 2633.7, "PBE0": 2644.1, "ωB97M-V": 2647.3, "Hartree–Fock": 2652.6, "MP2": 2648.6, "CCSD(T)": 2650.0, "ZBL": 2693.7, "Kr–C": 2823.9, "Molière": 2958.5}, {"distance_Å": 0.4, "r²SCAN": 1843.4, "LDA": 1833.1, "PBE0": 1842.3, "ωB97M-V": 1845.2, "Hartree–Fock": 1849.9, "MP2": 1846.1, "CCSD(T)": 1847.4, "ZBL": 1902.9, "Kr–C": 2011.3, "Molière": 2185.1}, {"distance_Å": 0.45, "r²SCAN": 1335.9, "LDA": 1327.1, "PBE0": 1335.2, "ωB97M-V": 1337.8, "Hartree–Fock": 1342.3, "MP2": 1338.5, "CCSD(T)": 1339.9, "ZBL": 1380.1, "Kr–C": 1467.1, "Molière": 1653.4}, {"distance_Å": 0.5, "r²SCAN": 996.3, "LDA": 988.8, "PBE0": 996.2, "ωB97M-V": 998.2, "Hartree–Fock": 1003.4, "MP2": 998.6, "CCSD(T)": 1000.3, "ZBL": 1022.7, "Kr–C": 1091.5, "Molière": 1274.0}, {"distance_Å": 0.6, "r²SCAN": 528.8, "LDA": 522.5, "PBE0": 528.8, "ωB97M-V": 530.3, "Hartree–Fock": 537.1, "MP2": 528.9, "CCSD(T)": 531.6, "ZBL": 591.1, "Kr–C": 633.5, "Molière": 786.0}, {"distance_Å": 0.7, "r²SCAN": 283.2, "LDA": 278.0, "PBE0": 283.7, "ωB97M-V": 284.9, "Hartree–Fock": 292.7, "MP2": 282.7, "CCSD(T)": 286.0, "ZBL": 359.8, "Kr–C": 386.6, "Molière": 502.1}, {"distance_Å": 0.8, "r²SCAN": 159.2, "LDA": 154.4, "PBE0": 159.8, "ωB97M-V": 161.0, "Hartree–Fock": 169.8, "MP2": 157.8, "CCSD(T)": 161.7, "ZBL": 227.7, "Kr–C": 245.1, "Molière": 328.4}, {"distance_Å": 0.9, "r²SCAN": 92.75, "LDA": 88.47, "PBE0": 93.53, "ωB97M-V": 94.54, "Hartree–Fock": 104.0, "MP2": 90.83, "CCSD(T)": 95.27, "ZBL": 148.4, "Kr–C": 160.1, "Molière": 218.5}, {"distance_Å": 1.0, "r²SCAN": 55.13, "LDA": 51.08, "PBE0": 56.06, "ωB97M-V": 56.97, "Hartree–Fock": 67.23, "MP2": 52.33, "CCSD(T)": 57.62, "ZBL": 99.05, "Kr–C": 107.1, "Molière": 147.3}, {"distance_Å": 1.1, "r²SCAN": 32.51, "LDA": 28.58, "PBE0": 33.57, "ωB97M-V": 34.41, "Hartree–Fock": 44.84, "MP2": 28.59, "CCSD(T)": 34.88, "ZBL": 67.47, "Kr–C": 72.89, "Molière": 100.3}, {"distance_Å": 1.2, "r²SCAN": 18.55, "LDA": 14.73, "PBE0": 19.73, "ωB97M-V": 20.51, "Hartree–Fock": 30.49, "MP2": 13.51, "CCSD(T)": 20.76, "ZBL": 46.77, "Kr–C": 50.34, "Molière": 68.84}, {"distance_Å": 1.3, "r²SCAN": 10.14, "LDA": 6.454, "PBE0": 11.36, "ωB97M-V": 12.18, "Hartree–Fock": 21.74, "MP2": 4.327, "CCSD(T)": 12.23, "ZBL": 32.94, "Kr–C": 35.16, "Molière": 47.6}, {"distance_Å": 1.4, "r²SCAN": 4.881, "LDA": 1.856, "PBE0": 6.228, "ωB97M-V": 7.082, "Hartree–Fock": 15.65, "MP2": -0.234, "CCSD(T)": 7.269, "ZBL": 23.53, "Kr–C": 24.78, "Molière": 33.11}, {"distance_Å": 1.5, "r²SCAN": 2.053, "LDA": -0.836, "PBE0": 3.497, "ωB97M-V": 4.346, "Hartree–Fock": 11.7, "MP2": -1.26, "CCSD(T)": 4.462, "ZBL": 17.03, "Kr–C": 17.6, "Molière": 23.15}, {"distance_Å": 1.6, "r²SCAN": 0.7, "LDA": -2.066, "PBE0": 2.063, "ωB97M-V": 2.893, "Hartree–Fock": 8.907, "MP2": -0.879, "CCSD(T)": 2.931, "ZBL": 12.48, "Kr–C": 12.57, "Molière": 16.26}, {"distance_Å": 1.8, "r²SCAN": -0.53, "LDA": -2.978, "PBE0": 0.637, "ωB97M-V": 1.481, "Hartree–Fock": 5.439, "MP2": -1.166, "CCSD(T)": 1.45, "ZBL": 6.927, "Kr–C": 6.512, "Molière": 8.109}, {"distance_Å": 2.0, "r²SCAN": -0.806, "LDA": -2.839, "PBE0": 0.244, "ωB97M-V": 1.083, "Hartree–Fock": 3.437, "MP2": -1.182, "CCSD(T)": 1.153, "ZBL": 3.995, "Kr–C": 3.422, "Molière": 4.095}], "closest_approach": {"about": "The turning point of a head-on collision with that energy in the centre-of-mass frame, by interpolating each method's energies.", "values": [{"energy_eV": 1, "distance_Å": {"r²SCAN": 1.572, "LDA": 1.426, "PBE0": 1.721, "MP2": 1.358, "ZBL": 2.558, "Kr–C": 2.392, "Molière": 2.422}, "formulas'_errors_in_%_of_r²SCAN's_distance": {"ZBL": 62.7, "Kr–C": 52.2, "Molière": 54.1}, "of_the_methods_but_Hartree–Fock": {"spread_in_%_of_r²SCAN's_distance": 23.1, "against_ZBL": "all stop the atoms closer together"}}, {"energy_eV": 3, "distance_Å": {"r²SCAN": 1.458, "LDA": 1.369, "PBE0": 1.529, "ωB97M-V": 1.59, "MP2": 1.32, "CCSD(T)": 1.594, "ZBL": 2.109, "Kr–C": 2.041, "Molière": 2.092}, "formulas'_errors_in_%_of_r²SCAN's_distance": {"ZBL": 44.7, "Kr–C": 40.0, "Molière": 43.5}, "of_the_methods_but_Hartree–Fock": {"spread_in_%_of_r²SCAN's_distance": 18.8, "against_ZBL": "all stop the atoms closer together"}}, {"energy_eV": 10, "distance_Å": {"r²SCAN": 1.302, "LDA": 1.25, "PBE0": 1.322, "ωB97M-V": 1.336, "Hartree–Fock": 1.557, "MP2": 1.232, "CCSD(T)": 1.338, "ZBL": 1.674, "Kr–C": 1.669, "Molière": 1.739}, "formulas'_errors_in_%_of_r²SCAN's_distance": {"ZBL": 28.5, "Kr–C": 28.2, "Molière": 33.6}, "of_the_methods_but_Hartree–Fock": {"spread_in_%_of_r²SCAN's_distance": 8.2, "against_ZBL": "all stop the atoms closer together"}}, {"energy_eV": 30, "distance_Å": {"r²SCAN": 1.115, "LDA": 1.092, "PBE0": 1.121, "ωB97M-V": 1.127, "Hartree–Fock": 1.205, "MP2": 1.093, "CCSD(T)": 1.129, "ZBL": 1.327, "Kr–C": 1.345, "Molière": 1.427}, "formulas'_errors_in_%_of_r²SCAN's_distance": {"ZBL": 19.1, "Kr–C": 20.7, "Molière": 28.1}, "of_the_methods_but_Hartree–Fock": {"spread_in_%_of_r²SCAN's_distance": 3.3, "against_ZBL": "all stop the atoms closer together"}}, {"energy_eV": 100, "distance_Å": {"r²SCAN": 0.886, "LDA": 0.878, "PBE0": 0.887, "ωB97M-V": 0.889, "Hartree–Fock": 0.909, "MP2": 0.882, "CCSD(T)": 0.891, "ZBL": 0.998, "Kr–C": 1.017, "Molière": 1.101}, "formulas'_errors_in_%_of_r²SCAN's_distance": {"ZBL": 12.6, "Kr–C": 14.9, "Molière": 24.3}, "of_the_methods_but_Hartree–Fock": {"spread_in_%_of_r²SCAN's_distance": 1.4, "against_ZBL": "all stop the atoms closer together"}}, {"energy_eV": 300, "distance_Å": {"r²SCAN": 0.69, "LDA": 0.688, "PBE0": 0.691, "ωB97M-V": 0.691, "Hartree–Fock": 0.696, "MP2": 0.69, "CCSD(T)": 0.692, "ZBL": 0.739, "Kr–C": 0.755, "Molière": 0.822}, "formulas'_errors_in_%_of_r²SCAN's_distance": {"ZBL": 7.0, "Kr–C": 9.3, "Molière": 19.0}, "of_the_methods_but_Hartree–Fock": {"spread_in_%_of_r²SCAN's_distance": 0.6, "against_ZBL": "all stop the atoms closer together"}}, {"energy_eV": 1000, "distance_Å": {"r²SCAN": 0.4994, "LDA": 0.4982, "PBE0": 0.4994, "ωB97M-V": 0.4997, "Hartree–Fock": 0.501, "MP2": 0.4998, "CCSD(T)": 0.5, "ZBL": 0.504, "Kr–C": 0.515, "Molière": 0.549}, "formulas'_errors_in_%_of_r²SCAN's_distance": {"ZBL": 0.9, "Kr–C": 3.2, "Molière": 9.9}, "of_the_methods_but_Hartree–Fock": {"spread_in_%_of_r²SCAN's_distance": 0.4, "against_ZBL": "all stop the atoms closer together"}}, {"energy_eV": 3000, "distance_Å": {"r²SCAN": 0.3338, "LDA": 0.3333, "PBE0": 0.3337, "ωB97M-V": 0.3339, "Hartree–Fock": 0.3341, "MP2": 0.334, "CCSD(T)": 0.334, "ZBL": 0.3353, "Kr–C": 0.3415, "Molière": 0.3478}, "formulas'_errors_in_%_of_r²SCAN's_distance": {"ZBL": 0.5, "Kr–C": 2.3, "Molière": 4.2}, "of_the_methods_but_Hartree–Fock": {"spread_in_%_of_r²SCAN's_distance": 0.2, "against_ZBL": "all stop the atoms closer together"}}]}, "momentum_transfer_cross_section": {"about": "The classical scattering integral of 1 − cos θ over the impact area, at that energy in the centre-of-mass frame, by our own quadrature. A calculated curve counts only where it's positive, so the pair's attraction is left out. The nuclear stopping is the energy that the moving atom loses to one at rest, integrated over the impact area, and so is that area times half its loss in a head-on collision. It's for the elements' mean masses, and leaves out electronic stopping.", "values": [{"energy_eV": 100, "area_Å²": {"r²SCAN": 2.88, "LDA": 2.82, "PBE0": 2.88, "MP2": 2.86, "ZBL": 3.74, "Kr–C": 3.89, "Molière": 4.49}, "formulas'_errors_in_%_of_r²SCAN's_area": {"ZBL": 29.9, "Kr–C": 35.1, "Molière": 56.2}, "nuclear_stopping": {"Sc on Mn": {"energy_in_the_laboratory_eV": 182, "eV_Å²": {"r²SCAN": 259.0, "ZBL": 336.0}}, "Mn on Sc": {"energy_in_the_laboratory_eV": 222, "eV_Å²": {"r²SCAN": 316.0, "ZBL": 411.0}}}}, {"energy_eV": 300, "area_Å²": {"r²SCAN": 1.78, "LDA": 1.77, "PBE0": 1.78, "MP2": 1.79, "ZBL": 2.12, "Kr–C": 2.21, "Molière": 2.62}, "formulas'_errors_in_%_of_r²SCAN's_area": {"ZBL": 18.9, "Kr–C": 24.2, "Molière": 47.2}, "nuclear_stopping": {"Sc on Mn": {"energy_in_the_laboratory_eV": 545, "eV_Å²": {"r²SCAN": 482.0, "ZBL": 573.0}}, "Mn on Sc": {"energy_in_the_laboratory_eV": 667, "eV_Å²": {"r²SCAN": 588.0, "ZBL": 700.0}}}}, {"energy_eV": 1000, "area_Å²": {"r²SCAN": 0.978, "LDA": 0.974, "PBE0": 0.977, "MP2": 0.981, "ZBL": 1.03, "Kr–C": 1.08, "Molière": 1.26}, "formulas'_errors_in_%_of_r²SCAN's_area": {"ZBL": 5.7, "Kr–C": 10.6, "Molière": 29.0}, "nuclear_stopping": {"Sc on Mn": {"energy_in_the_laboratory_eV": 1818, "eV_Å²": {"r²SCAN": 881.0, "ZBL": 931.0}}, "Mn on Sc": {"energy_in_the_laboratory_eV": 2222, "eV_Å²": {"r²SCAN": 1080.0, "ZBL": 1140.0}}}}, {"energy_eV": 3000, "area_Å²": {"r²SCAN": 0.476, "LDA": 0.474, "PBE0": 0.476, "MP2": 0.477, "ZBL": 0.483, "Kr–C": 0.504, "Molière": 0.549}, "formulas'_errors_in_%_of_r²SCAN's_area": {"ZBL": 1.5, "Kr–C": 5.9, "Molière": 15.4}, "nuclear_stopping": {"Sc on Mn": {"energy_in_the_laboratory_eV": 5455, "eV_Å²": {"r²SCAN": 1290.0, "ZBL": 1310.0}}, "Mn on Sc": {"energy_in_the_laboratory_eV": 6666, "eV_Å²": {"r²SCAN": 1570.0, "ZBL": 1590.0}}}}]}, "electronic_states": {"about": "In r²SCAN. The screening is the energy as a share of the bare nuclei's repulsion. The spin is the excess of electrons with one spin over those with the other, or 2S. Where S² is well over S(S + 1), the determinant mixes several spin states, and its spin needn't be the true ground state's. Other methods' spins are given where their lowest configuration's differs. A dipole is positive if the second atom's end is. The next configuration's energy is over the lowest's, and is given only where one that was run lies within 1 eV. It has to differ in its numbers of σ, π, δ or φ electrons, or of doubly filled orbitals.", "values": [{"distance_Å": 0.2, "screening": 0.262, "electrons": "21 σ, 20 π, 5 δ", "spin": 2, "S²": 2.0, "highest_filled_level_eV": -3.62, "dipole_D": 1.44, "next_configuration_eV": 0.5, "starts_tried": 16}, {"distance_Å": 0.25, "screening": 0.203, "electrons": "20 σ, 22 π, 4 δ", "spin": 2, "S²": 2.01, "highest_filled_level_eV": -3.18, "dipole_D": -2.43, "next_configuration_eV": 0.42, "starts_tried": 16}, {"distance_Å": 0.3, "screening": 0.157, "electrons": "20 σ, 22 π, 4 δ", "spin": 2, "S²": 2.01, "highest_filled_level_eV": -4.26, "dipole_D": -2.5, "starts_tried": 12}, {"distance_Å": 0.35, "screening": 0.122, "electrons": "20 σ, 22 π, 4 δ", "spin": 2, "S²": 2.01, "highest_filled_level_eV": -4.03, "dipole_D": -2.61, "starts_tried": 10}, {"distance_Å": 0.4, "screening": 0.0975, "electrons": "20 σ, 22 π, 4 δ", "spin": 2, "S²": 2.01, "highest_filled_level_eV": -3.76, "dipole_D": -2.69, "next_configuration_eV": 0.79, "starts_tried": 12}, {"distance_Å": 0.45, "screening": 0.0795, "electrons": "20 σ, 22 π, 4 δ", "spin": 2, "S²": 2.01, "highest_filled_level_eV": -3.52, "dipole_D": -2.74, "next_configuration_eV": 0.32, "starts_tried": 13}, {"distance_Å": 0.5, "screening": 0.0659, "electrons": "21 σ, 21 π, 4 δ", "spin": 2, "S²": 2.01, "highest_filled_level_eV": -3.2, "dipole_D": 2.97, "next_configuration_eV": 0.06, "starts_tried": 17}, {"distance_Å": 0.6, "screening": 0.042, "electrons": "22 σ, 20 π, 4 δ", "spin": 0, "S²": 0.0, "highest_filled_level_eV": -3.83, "dipole_D": -3.9, "starts_tried": 9}, {"distance_Å": 0.7, "screening": 0.0262, "electrons": "22 σ, 20 π, 4 δ", "spin": 0, "S²": 0.0, "highest_filled_level_eV": -3.41, "dipole_D": -4.29, "next_configuration_eV": 0.9, "starts_tried": 9}, {"distance_Å": 0.8, "screening": 0.0168, "electrons": "22 σ, 20 π, 4 δ", "spin": 0, "S²": 0.0, "highest_filled_level_eV": -3.99, "dipole_D": -0.4, "starts_tried": 6}, {"distance_Å": 0.9, "screening": 0.011, "electrons": "22 σ, 20 π, 4 δ", "spin": 0, "S²": 0.0, "highest_filled_level_eV": -5.89, "dipole_D": 1.13, "starts_tried": 6}, {"distance_Å": 1.0, "screening": 0.00729, "electrons": "22 σ, 20 π, 4 δ", "spin": 0, "S²": 0.0, "highest_filled_level_eV": -4.19, "dipole_D": 0.95, "starts_tried": 9}, {"distance_Å": 1.1, "screening": 0.00473, "electrons": "22 σ, 20 π, 4 δ", "spin": 0, "S²": 0.0, "highest_filled_level_eV": -3.14, "dipole_D": 0.46, "spin_in_other_methods": {"Hartree–Fock": 2}, "starts_tried": 15}, {"distance_Å": 1.2, "screening": 0.00295, "electrons": "22 σ, 20 π, 4 δ", "spin": 0, "S²": 0.0, "highest_filled_level_eV": -2.48, "dipole_D": -0.09, "spin_in_other_methods": {"Hartree–Fock": 2}, "next_configuration_eV": 0.67, "starts_tried": 15}, {"distance_Å": 1.3, "screening": 0.00174, "electrons": "23 σ, 20 π, 3 δ", "spin": 2, "S²": 2.01, "highest_filled_level_eV": -3.0, "dipole_D": -3.35, "spin_in_other_methods": {"LDA": 0, "ωB97M-V": 0, "MP2": 0, "CCSD(T)": 0}, "next_configuration_eV": 0.02, "starts_tried": 18}, {"distance_Å": 1.4, "screening": 0.000904, "electrons": "23 σ, 20 π, 3 δ", "spin": 2, "S²": 2.01, "highest_filled_level_eV": -3.14, "dipole_D": -3.2, "spin_in_other_methods": {"LDA": 0, "MP2": 0}, "next_configuration_eV": 0.56, "starts_tried": 19}, {"distance_Å": 1.5, "screening": 0.000407, "electrons": "23 σ, 20 π, 3 δ", "spin": 2, "S²": 2.03, "highest_filled_level_eV": -3.29, "dipole_D": -3.06, "spin_in_other_methods": {"Hartree–Fock": 4, "MP2": 0}, "starts_tried": 18}, {"distance_Å": 1.6, "screening": 0.000148, "electrons": "23 σ, 20 π, 3 δ", "spin": 2, "S²": 2.07, "highest_filled_level_eV": -2.96, "dipole_D": -3.04, "spin_in_other_methods": {"Hartree–Fock": 4, "MP2": 0}, "next_configuration_eV": 0.25, "starts_tried": 18}, {"distance_Å": 1.8, "screening": -0.000126, "electrons": "24 σ, 20 π, 2 δ", "spin": 2, "S²": 2.66, "highest_filled_level_eV": -3.29, "dipole_D": -1.22, "spin_in_other_methods": {"Hartree–Fock": 4, "MP2": 0}, "next_configuration_eV": 0.48, "starts_tried": 17}, {"distance_Å": 2.0, "screening": -0.000213, "electrons": "24 σ, 20 π, 2 δ", "spin": 2, "S²": 3.25, "highest_filled_level_eV": -3.0, "dipole_D": -1.89, "spin_in_other_methods": {"Hartree–Fock": 4, "MP2": 0}, "next_configuration_eV": 0.33, "starts_tried": 21}]}, "convergence_with_the_basis": [{"distance_Å": 0.35, "r²SCAN_eV": {"double_zeta": 2683.1, "triple_zeta": 2645.7, "quadruple_zeta": 2644.2}, "triple_over_quadruple_in_%": 0.1}, {"distance_Å": 0.7, "r²SCAN_eV": {"double_zeta": 291.2, "triple_zeta": 283.2, "quadruple_zeta": 282.7}, "triple_over_quadruple_in_%": 0.2}, {"distance_Å": 1.1, "r²SCAN_eV": {"double_zeta": 34.18, "triple_zeta": 32.51, "quadruple_zeta": 32.4}, "triple_over_quadruple_in_%": 0.3}, {"distance_Å": 1.5, "r²SCAN_eV": {"double_zeta": 2.307, "triple_zeta": 2.053, "quadruple_zeta": 2.019}, "triple_over_quadruple_in_%": 1.7}], "against_VASP": {"about": "How close VASP's PAW files can come. These are other runs than those above: r²SCAN without spin and with Fermi smearing of 0.3 eV, for the pair and its atoms, so that both codes treat spin and occupations alike. The values are free energies. VASP had its PBE-made files, a cubic box of 11 Å and the stated cutoff. Its error is against PySCF with all electrons, and includes those of its frozen cores, its overlapping spheres, its cutoff and its box, and that of PySCF's basis. The box's reached 3.5% in tests with Cs, at 3 eV. VASP's error is given as a percentage only where the all-electron repulsion is over 3 eV. A null is a run that didn't converge or finish, as VASP's may not where its spheres overlap far.", "values": [{"distance_Å": 0.8, "all_electrons_eV": 154.5, "VASP_eV": {"Sc and Mn at 400 eV": 30.2, "Sc_sv and Mn_pv at 400 eV": 316.1, "Sc_sv_GW and Mn_sv_GW at 900 eV": 220.0}, "error_in_%": {"Sc and Mn at 400 eV": -80.5, "Sc_sv and Mn_pv at 400 eV": 104.6, "Sc_sv_GW and Mn_sv_GW at 900 eV": 42.4}}, {"distance_Å": 0.9, "all_electrons_eV": 88.13, "VASP_eV": {"Sc and Mn at 400 eV": 16.55, "Sc_sv and Mn_pv at 400 eV": 186.6, "Sc_sv_GW and Mn_sv_GW at 900 eV": 119.6}, "error_in_%": {"Sc and Mn at 400 eV": -81.2, "Sc_sv and Mn_pv at 400 eV": 111.8, "Sc_sv_GW and Mn_sv_GW at 900 eV": 35.7}}, {"distance_Å": 1.0, "all_electrons_eV": 50.49, "VASP_eV": {"Sc and Mn at 400 eV": 7.724, "Sc_sv and Mn_pv at 400 eV": 103.3, "Sc_sv_GW and Mn_sv_GW at 900 eV": 63.27}, "error_in_%": {"Sc and Mn at 400 eV": -84.7, "Sc_sv and Mn_pv at 400 eV": 104.7, "Sc_sv_GW and Mn_sv_GW at 900 eV": 25.3}}, {"distance_Å": 1.1, "all_electrons_eV": 27.82, "VASP_eV": {"Sc and Mn at 400 eV": 2.079, "Sc_sv and Mn_pv at 400 eV": 54.59, "Sc_sv_GW and Mn_sv_GW at 900 eV": 32.49}, "error_in_%": {"Sc and Mn at 400 eV": -92.5, "Sc_sv and Mn_pv at 400 eV": 96.2, "Sc_sv_GW and Mn_sv_GW at 900 eV": 16.8}}, {"distance_Å": 1.2, "all_electrons_eV": 13.73, "VASP_eV": {"Sc and Mn at 400 eV": -1.627, "Sc_sv and Mn_pv at 400 eV": 27.34, "Sc_sv_GW and Mn_sv_GW at 900 eV": 15.35}, "error_in_%": {"Sc and Mn at 400 eV": -111.9, "Sc_sv and Mn_pv at 400 eV": 99.2, "Sc_sv_GW and Mn_sv_GW at 900 eV": 11.8}}, {"distance_Å": 1.3, "all_electrons_eV": 5.138, "VASP_eV": {"Sc and Mn at 400 eV": -3.807, "Sc_sv and Mn_pv at 400 eV": 12.4, "Sc_sv_GW and Mn_sv_GW at 900 eV": 5.602}, "error_in_%": {"Sc and Mn at 400 eV": -174.1, "Sc_sv and Mn_pv at 400 eV": 141.2, "Sc_sv_GW and Mn_sv_GW at 900 eV": 9.0}}, {"distance_Å": 1.4, "all_electrons_eV": 0.173, "VASP_eV": {"Sc and Mn at 400 eV": -4.918, "Sc_sv and Mn_pv at 400 eV": 4.262, "Sc_sv_GW and Mn_sv_GW at 900 eV": 0.247}}, {"distance_Å": 1.5, "all_electrons_eV": -2.481, "VASP_eV": {"Sc and Mn at 400 eV": -5.358, "Sc_sv and Mn_pv at 400 eV": -0.091, "Sc_sv_GW and Mn_sv_GW at 900 eV": -2.494}}, {"distance_Å": 1.6, "all_electrons_eV": -3.753, "VASP_eV": {"Sc and Mn at 400 eV": -5.422, "Sc_sv and Mn_pv at 400 eV": -2.348, "Sc_sv_GW and Mn_sv_GW at 900 eV": -3.765}}, {"distance_Å": 1.8, "all_electrons_eV": -4.393, "VASP_eV": {"Sc and Mn at 400 eV": -5.063, "Sc_sv and Mn_pv at 400 eV": -3.941, "Sc_sv_GW and Mn_sv_GW at 900 eV": -4.386}}, {"distance_Å": 2.0, "all_electrons_eV": -4.152, "VASP_eV": {"Sc and Mn at 400 eV": -4.478, "Sc_sv and Mn_pv at 400 eV": -4.001, "Sc_sv_GW and Mn_sv_GW at 900 eV": -4.137}}]}, "notes_on_the_results": {"doubts": ["At 1.4, 1.5, 1.6, 1.8 Å a coupled-cluster amplitude is over 0.25, so one determinant describes the pair poorly, and MP2 and CCSD(T) are less sure there.", "At 1.1, 1.2, 1.3, 1.4, 1.5, 1.6, 1.8, 2 Å MP2 is over 1.5 eV and over 10% from CCSD(T), so its second order isn't enough there."]}, "run_times": ["a free atom's levels in PySCF, in r²SCAN and then Hartree–Fock, to choose its frozen core, 2 runs (1 atoms): 7 to 15 s each on 16 vCPUs (AMD EPYC).", "all-electron runs of a free atom in PySCF: a search of its configurations in r²SCAN, and then LDA, PBE0, ωB97M-V, Hartree–Fock, MP2 and CCSD(T), 2 runs (1 atoms): 37 to 42 s each on 16 vCPUs (AMD EPYC).", "all-electron runs of the pair at each distance in PySCF: a search of its configurations in r²SCAN, and then LDA, PBE0, ωB97M-V, Hartree–Fock, MP2 and CCSD(T) (2 atoms): 3,913 s on 32 vCPUs (Intel Xeon).", "a search of the pair's configurations, in all-electron Hartree–Fock in PySCF (2 atoms): 1,051 s on 16 vCPUs (AMD EPYC).", "all-electron runs of a free atom in PySCF, from each high-spin filling of its s and d orbitals: r²SCAN, LDA, PBE0, ωB97M-V, Hartree–Fock, MP2 and CCSD(T), 2 runs (1 atoms): 57 to 79 s each on 16 vCPUs (AMD EPYC, Intel Xeon).", "all-electron r²SCAN single points without spin in PySCF, of the pair and its atoms (2 atoms): 166 s on 16 vCPUs (AMD EPYC)."]}